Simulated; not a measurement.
{"formula": "Cd3Se2S", "space_group": "Cc", "property": "surface energy and band edges", "of": {"face": "(1 3 -3)", "terminations": ["Cd3Se2S, with Cd3Se2S at 2.13 Å beneath it as cut", "Cd3Se2S, with Cd3Se2S at 2.13 Å beneath it as cut"]}, "method": {"name": "r²SCAN+rVV10 on a slab, with HSE06 for the band edges that are marked so", "program": "dft", "known_error": "In our tests on ten faces, ionisation energies were on average 0.4 eV off in HSE06 and 0.8 in r²SCAN, and up to 1.1 and 1.7 too low (MgO), and seven faces' affinities 0.3 and 0.4 eV off on average, and up to 0.9 and 1.2; the surface energy is untested."}, "notes": ["The cut breaks 5.2 Cd–Se (2.64 Å) and 2.6 Cd–S (2.54 Å) bonds per nm², for the two new faces together.", "The slab's two sides end in the same planes, but their atoms may lie differently, so its energy and stress are their means, and any pair of numbers has one for each.", "The slab is bare and stoichiometric. A learned potential (PET-OMat) chose its cut and starting positions, from which r²SCAN+rVV10 relaxed it, with its middle held. A reconstruction may have been missed.", "The remaining notes are on the crystal's structure and ground state.", "The gap in r²SCAN+rVV10 is typically 20 to 30% too narrow, by our tests."], "structure": {"cell": {"a": 7.366, "b": 12.766, "c": 7.362, "beta": 109.42}, "sites": [["Cd", "4a", 0, 0.0779, 0], ["Cd", "4a", 0.0025, 0.2439, 0.5121], ["Cd", "4a", 0.0154, 0.4163, 0.0131], ["Se", "4a", 0.3802, 0.084, 0.1332], ["Se", "4a", 0.3814, 0.2524, 0.6327], ["S", "4a", 0.3809, 0.4185, 0.1338]], "relaxed_in": "r²SCAN+rVV10", "starting_structure": "a calculated one from the Alexandria database", "slab": {"atoms": 96, "thickness_A": 17.0, "surface_cell": {"a": 12.76, "b": 12.76, "gamma": 109.5}}}, "values": {"mean_surface_energy_J_per_m2": 0.51, "ionisation_energy_eV": [6.08, 6.08], "electron_affinity_eV": [4.93, 4.93], "ionisation_energy_hse06_eV": [6.38, 6.38], "electron_affinity_hse06_eV": [4.69, 4.69], "mean_tensile_surface_stress_averaged_over_directions_N_per_m": 0.3, "outer_atoms_move_out_from_slab_middle_A": [{"Cd": -0.49, "Se": 0.24, "S": 0.1}, {"Cd": -0.49, "Se": 0.24, "S": 0.1}]}, "ground_state": {"method": "r²SCAN+rVV10", "program": "dft", "energy_above_hull_meV_per_atom": 3, "magnetic_order": "none"}, "run_times": {"this_property": ["The learned potential PET-OMat, first guess at the structure, which DFT may not use (12 atoms): 11 s on 4 vCPUs (AMD EPYC).", "The learned potential PET-OMat, screening and relaxations of candidate slabs, 3 runs (at most 128 atoms): from 39 s (1 face) to 3.6 min (15 faces) on 16 vCPUs (Intel Xeon), summing to 5.4 min.", "r²SCAN+rVV10 single point, 18 runs: from 16 s (24 atoms, 9 k-points, cell with vacuum) to 6.9 min (72 atoms, 40 k-points, cell with vacuum) on 16 vCPUs (AMD EPYC), summing to 29 min.", "r²SCAN+rVV10 single point, 6 runs: from 17 s (12 atoms, 36 k-points) to 40 s (24 atoms, 9 k-points, cell with vacuum) on 4 vCPUs (AMD EPYC), summing to 3.0 min.", "r²SCAN+rVV10 relaxation in a fixed cell, 9 runs (cell with vacuum): from 34 s (24 atoms, 9 k-points, 5 steps) to 2.5 min (96 atoms, 4 k-points, 4 steps) on 16 vCPUs, summing to 12 min.", "r²SCAN+rVV10 single point with band energies, 3 runs (cell with vacuum): from 80 s (36 atoms, 9 k-points, bands at 20 k-points) to 6.5 min (96 atoms, 4 k-points, bands at 14 k-points) on 16 vCPUs, summing to 10 min.", "r²SCAN+rVV10 single point with band energies, 2 runs (12 atoms, bands at 1 k-point): 21 s (3×3×3 k-mesh) and 36 s (60 k-points) on 4 vCPUs (AMD EPYC).", "HSE06 single point with band energies (12 atoms, 60 k-points, bands at 1 k-point): 47 s on 16 vCPUs (AMD EPYC).", "HSE06 single point, 4 runs (cell with vacuum): from 5.3 min (24 atoms, 4 k-points) to 13 min (24 atoms, 9 k-points) on 16 vCPUs (AMD EPYC), summing to 30 min.", "Together these used 23 vCPU-hours.", "These runs were for 5 cuts of its faces together."]}}